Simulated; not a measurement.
{"formula": "ThB4", "space_group": "P4/mbm", "property": "surface energy and work function", "of": {"face": "(1 0 0)", "termination": "ThB, with B at 0.65 Å beneath it as cut"}, "method": {"name": "r²SCAN on a slab", "program": "dft", "known_error": "In our r²SCAN tests, work functions were 0.2 eV too low on average and up to 0.7 (37 faces of 16 crystals), and five elements' mean surface energies within 21% of measurement; compounds' are untested."}, "notes": ["The surface stress is rough: in our test on one face of a metal, it went from 0.8 to 1.9 N/m with the mesh and the thickness.", "The cut breaks 53.5 Th–B (2.78 to 3.09 Å), 13.4 Th–Th (3.75 Å) and 6.7 B–B (1.75 Å) bonds per nm², for the two new faces together.", "The slab is bare and stoichiometric. A learned potential (PET-OMat) chose its cut and starting positions, from which r²SCAN relaxed it. A reconstruction may have been missed, and no other thickness was tried.", "The values leave out spin–orbit coupling."], "values": {"surface_energy_J_per_m2": 2.35, "work_function_eV": 3.35, "tensile_surface_stress_averaged_over_directions_N_per_m": 3.7, "outer_atoms_move_out_from_slab_middle_A": {"B": 0.02, "Th": -0.05}}, "structure": {"cell": {"a": 7.26, "c": 4.122}, "sites": [["Th", "4g", 0.1853, 0.6853, 0], ["B", "4e", 0, 0, 0.2009], ["B", "4h", 0.4098, 0.9098, 0.5], ["B", "8j", 0.039, 0.1745, 0.5]], "relaxed_in": "r²SCAN", "starting_structure": "a measured one from the Crystallography Open Database", "slab": {"atoms": 40, "thickness_A": 14.5, "surface_cell": {"a": 4.12, "b": 7.26, "gamma": 90.0}}}, "ground_state": {"method": "r²SCAN", "program": "dft", "energy_above_hull_meV_per_atom": 0, "magnetic_order": "none"}, "run_times": {"this_property": ["The learned potential PET-OMat, first guess at the structure, which DFT may not use (20 atoms): 9 s on 4 vCPUs (AMD EPYC).", "The learned potential PET-OMat, screening and relaxations of candidate slabs, 4 runs (at most 112 atoms): from 69 s (1 face) to 5.5 min (11 faces) on 16 vCPUs (AMD EPYC), summing to 10 min.", "r²SCAN relaxation in a fixed cell, 3 runs (cell with vacuum): from 38 s (40 atoms, 36 k-points, 6 steps) to 96 s (100 atoms, 20 k-points, 6 steps) on 16 vCPUs (AMD EPYC), summing to 2.9 min.", "r²SCAN single point, 6 runs: from 21 s (20 atoms, 1,008 k-points) to 98 s (100 atoms, 35 k-points, cell with vacuum) on 16 vCPUs (AMD EPYC), summing to 4.3 min.", "Together these used 4.7 vCPU-hours.", "These runs were for 3 cuts of its faces together."]}}